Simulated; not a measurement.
{"formula": "Sb2S3", "space_group": "C2/m", "property": "point defect", "of": {"defect": "P on S's site", "site": ["S", "4i", 0.2925, 0, 0.3682]}, "method": {"name": "HSE06 supercell at one k-point, with the atoms held where r²SCAN+rVV10 left them after a search in PBEsol, and corrected for its size", "program": "VASP 6.6.1, with our DFT code for the band gap and the permittivities, and pydefect 0.10.1 for the correction"}, "notes": ["Only the nearest neighbours are listed, so longer bonds may be left out.", "The remaining notes are on the crystal's structure and ground state.", "The gap in r²SCAN+rVV10 is typically 20 to 30% too narrow, by our tests."], "caution": "Some of these results are doubtful; see the notes after them.", "structure": {"cell": {"a": 13.762, "b": 3.805, "c": 11.176, "beta": 80.95}, "sites": [["Sb", "4i", 0.1284, 0, 0.4894], ["Sb", "4i", 0.2847, 0, 0.8319], ["S", "4i", 0.1342, 0, 1.0729], ["S", "4i", 0.2925, 0, 0.3682], ["S", "4i", 0.4263, 0, 0.6556]], "relaxed_in": "r²SCAN+rVV10", "starting_structure": "a guess, made by putting other elements into a known structure and scaling its cell"}, "values": {"host_band_gap_eV": 1.61, "stable_charges": null, "transition_levels": [{"charges": "+1/-1", "above_valence_band_eV": null, "below_conduction_band_eV": null}]}, "ground_state": {"method": "r²SCAN+rVV10", "program": "our DFT code", "energy_above_hull_meV_per_atom": 50, "magnetic_order": "none"}, "notes_on_the_results": {"notes": ["Charges from +1 to −1 were calculated, in a supercell of 50 atoms whose images lie 11.2 Å apart. There, at one mean-value k-point, away from Γ, VASP relaxed eleven defect structures with PBEsol, and then, with r²SCAN+rVV10, the best at each charge that the defect held. A relaxation stops, often at its first step in the second functional, once it is predicted to gain under 4 meV more in the first or 8 meV in the second, and that gain is counted. One that runs out of steps may have up to 50 meV left. The size correction (after Kumagai and Oba) uses a static permittivity of 9 to 70 by axis. Of three sites it is on the one that is lowest at a charge of −1, by 0.07 and 0.11 eV in PBEsol. Its other charges were started only there, and on another site its levels may differ.", "VASP then ran HSE06 on two of the defect's structures and on the perfect cell, with the atoms held. Those are the states that were stable in r²SCAN or might become so, and the hybrid hasn't tested any other charge. The valence-band top is the perfect cell's highest level, moved by r²SCAN's step from its k-point to the true top, and the gap of 1.6 eV is HSE06's by our DFT code. These values leave out spin–orbit coupling, which narrows the ground state's gap by 0.04 eV.", "As the Fermi level rises through the gap, the defect's charge seems to go from +1 to −1. (+1/−1) isn't settled: at a charge of 0, the search for a trapped hole found only one that has at most a quarter of its orbital on any one atom, and whose depth this method can't give. Whatever that state's energy, the charges +1 and −1 cross 0.53 eV above the valence-band top and 1.08 eV below the conduction-band bottom, so the acceptor level is at least that deep. The charge of +1 may not be stable at all, since the state at a charge of 0 may lie lower.", "Counting from the valence-band top, the study from r²SCAN+rVV10's energies, in the same gap, has (+1/−1) unsettled at 0.42 eV.", "At a charge of −1, it has 3 Sb at 2.52 to 2.65 Å, where S had 3 Sb at 2.44 to 2.81 Å. At a charge of +1, it has 1 S at 2.18 Å and 3 Sb at 2.56 to 2.93 Å, where S had 3 Sb at 2.44 to 2.81 Å, and lies 0.7 Å off the site, and 2 Sb atoms have moved 0.6 to 0.7 Å off their sites.", "The remaining notes are on the crystal's structure and ground state.", "The crystal's relaxation moved far from the starting structure.", "Started from a learned potential's guess instead, DFT relaxes the crystal into another form, with space group C2/m and 26.08 Å³ per atom, which is 12 meV per atom lower.", "The crystal lies 50 meV per atom above another structure of this formula, one from the Materials Project in space group Pnma."], "on_the_method": {"known_error": "Only two deep acceptors' levels were checked, which were 0.06 and 0.13 eV deeper than measured."}}, "run_times": {"this_property": ["Our DFT code, r²SCAN single point, 2 runs (10 atoms): 7 s (36 k-points) and 14 s (144 k-points) on 4 vCPUs (AMD EPYC).", "Our DFT code, r²SCAN single point with band energies (10 atoms, 36 k-points, bands at 98 k-points): 6 s on 16 vCPUs (AMD EPYC).", "Our DFT code, r²SCAN single point with band energies, 2 runs (10 atoms, 36 k-points): 9 s (bands at 15 k-points) and 12 s (bands at 31 k-points) on 4 vCPUs (AMD EPYC).", "Our DFT code, HSE06 single point with band energies (10 atoms, 60 k-points, bands at 3 k-points): 2.5 min on 16 vCPUs (AMD EPYC).", "Our DFT code, r²SCAN single point with band energies (10 atoms, 96 k-points, bands at 4 k-points): 12 s on 4 vCPUs (Intel Xeon).", "Our DFT code, r²SCAN DFPT Γ-point phonons, permittivity and Born charges with their ground state (10 atoms, 96 k-points, further k-points of its own for the field's response): 47 s on 16 vCPUs (AMD EPYC).", "Our DFT code, r²SCAN DFPT Γ-point phonons with their ground state (10 atoms, 405 k-points): 82 s on 16 vCPUs (AMD EPYC).", "pydefect, finite-size charge corrections, 16 runs: 2 to 4 s each on 4 vCPUs (AMD EPYC), summing to 45 s.", "Its runs, timed or not, include those on the perfect crystal, and the semilocal search for the defect's structures."]}}